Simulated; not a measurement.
{"formula": "Hf2ZrMn9", "space_group": "R-3m", "property": "magnetocrystalline anisotropy and orbital moments", "method": {"name": "r²SCAN with spin–orbit coupling, in the projected form, by second variation, summed by tetrahedra, without the spins' canting", "program": "dft", "known_error": "On 20 ferromagnetic metals in our tests, given their measured structures and orders, it had the measured easy direction for 16 and the anisotropy constant within a factor of two for 10, but another order can reverse its sign. r²SCAN has no unique form for spins that can tilt. On 60 random magnets with small cells, in the DFT code but with smearing, older PAW data and coarser k-meshes, the spin–orbit part in its multicollinear form, which we trust less, differed from the projected form's by a median of 21%, and had the other sign for 6."}, "notes": ["With so heavy an element, second variation can be a third off a self-consistent result.", "The anisotropy is for 0 K, and includes the dipolar energy. We haven't tested the orbital moments against measurements.", "The remaining notes are on the crystal's structure and ground state.", "r²SCAN can give a metal moments that are too large, or that the real one lacks, and can choose the wrong order.", "r²SCAN's large moments on Mn made several metals' volumes over 5% too large in our tests."], "caution": "The crystal's structure or ground state is in some doubt; see the notes after the results.", "values": {"anisotropy_constant_MJ_per_m3": 0.11, "anisotropy_energy_meV_per_magnetic_atom": 0.014, "easy_axis": "a", "hard_axis": "[0.50 1 0.17]", "direction_is_clear_of_the_k_point_error": false, "orbital_moments_μB": {"spins along a": {"Hf": -0.024, "Mn1": -0.001, "Mn2": 0.001, "Mn3": -0.001}, "spins along [0.50 1 −0.19]": {"Hf": -0.028, "Mn1": -0.011, "Mn2": 0.006, "Mn3": -0.005}}}, "structure": {"cell": {"a": 5.157, "c": 24.451}, "sites": [["Hf", "6c", 0, 0, 0.1399], ["Zr", "3a", 0, 0, 0], ["Mn", "3b", 0, 0, 0.5], ["Mn", "6c", 0, 0, 0.3365], ["Mn", "18h", 0.1621, 0.8379, 0.2483]], "relaxed_in": "r²SCAN", "starting_structure": "a calculated one from the Alexandria database"}, "ground_state": {"method": "r²SCAN", "program": "dft", "energy_above_hull_meV_per_atom": 52, "magnetic_order": "antiferromagnetic"}, "notes_on_the_results": {"notes": ["In the calculated order, spins are opposed in 2/3 of the Mn3–Mn3 pairs at 2.51 Å and in all of the Mn1–Mn3 pairs at 2.51 Å. An element's sites are numbered as they come in the structure. The real crystal's pattern can be another.", "Spin–orbit coupling is added to the collinear state by second variation. In r²SCAN the spin moments within atomic spheres are Hf ±0.19; Mn1 ±3.00; Mn2 ±3.37; Mn3 ±3.21 and ±3.05 μB.", "The easiest direction comes out as a. Spins along [0.50 1 −0.19] cost 0.0140 meV per magnetic atom more, and along [0.50 1 0.17], the hardest, 0.2413. The barrier between the first two is K = 0.108 MJ/m³, to within about 0.056 from the k-points and how they are summed. K is too near its error, so which direction is easier isn't settled. The order has less symmetry than the crystal, and this is for the domain whose spins are reversed by the shortest step along [110] and kept by that along a.", "In meV per magnetic atom, the energy along [0.50 1 −0.19] less that along a is made of −0.051 from spin–orbit coupling in second variation with smearing, +0.015 from removing the smearing and +0.051 from the dipolar fields between the atoms (without a sample's shape). Half the change in each element's spin–orbit energy is Hf −0.073, Zr −0.011, Mn +0.045. That splits what two elements cause together equally between them, and would add up to the first part if second order were exact.", "Orbital moments are means over a site's atoms, projected on orthogonalised (Löwdin) atomic orbitals, in second variation, and positive where parallel to the atom's spin.", "The dipolar part is summed over the spin density of the run without spin–orbit coupling. It leaves out each atom's field on itself, taking an atom to be all the points that lie nearest to it. With touching spheres as the atoms, it would be +0.049 meV per magnetic atom, in place of +0.051.", "In its projected form, r²SCAN sees the spin density only along the direction that is being tested, so a tilt of the spins away from that direction has no exchange field. Symmetry lets the spins cant when they lie along some of these directions. The projected form leaves out the energy of that canting, which can exceed the whole anisotropy, and reverse its sign.", "The finest k-mesh has 1,080 points. The directions' energies are summed on it by tetrahedra, which have no smearing but converge more slowly with the k-mesh. The density, the spin and orbital moments and the elements' shares have a Gaussian smearing of 0.1 eV. The PAW data and the cutoff, of 528 eV, are the defaults of the DFT code.", "The remaining notes are on the crystal's structure and ground state.", "In its magnetic order, a distortion strains the crystal by up to 1.3% and shifts atoms by up to 0.09 Å, which is averaged out in the structure that is given."]}, "run_times": {"this_property": ["r²SCAN single point (24 atoms, 135 k-points, spin-polarised): 48 s on 16 vCPUs (Intel Xeon).", "NumPy and SciPy, dipolar sum over the spin density: 10 s on 16 vCPUs (Intel Xeon).", "r²SCAN single point with force-theorem magnetic anisotropy, continued from the converged state (24 atoms, 135 k-points, 1,080-point k-mesh for the non-self-consistent bands, spin-polarised): 10 min on 16 vCPUs (Intel Xeon).", "Together these used 3.0 vCPU-hours."]}}